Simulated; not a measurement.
{"formula": "C17H14FIO2S", "space_group": "P-1", "property": "refractive index and optical absorption", "method": {"name": "r²SCAN+rVV10 by independent particles, moved to HSE06's gap, without excitons, local fields, phonons or spin–orbit coupling", "program": "dft", "known_error": "In our tests on three crystals of molecules or rare-gas atoms the refractive index was 6 to 9% too high, partly because their relaxed cells are denser than the measured ones."}, "notes": ["The onsets rest on HSE06's gap, which is too narrow in such crystals, and leave out excitons, which lower a real edge and so take back much of that error, or reverse it. In our two tests, that gap lay 0.3 and 0.4 eV above the measured edge of absorption.", "Coordinates of k are in the reciprocal axes of the conventional cell.", "The remaining notes are on the crystal's structure and ground state.", "In a crystal of molecules, the gap in r²SCAN+rVV10 was typically 35 to 45% narrower than by G₀W₀ in our tests."], "values": {"refractive_index_at_long_wavelengths": 1.89, "electronic_permittivity": 3.57, "refractive_index_at_589_nm": 1.98, "refractive_index_at_589_nm_by_polarisation": {"at 18° from a": 1.64, "at 19° from b": 1.96, "at 24° from c": 2.29}, "birefringence_at_long_wavelengths": 0.516, "birefringence_at_589_nm": 0.653, "abbe_number": 12, "onset_of_direct_absorption_at_1_per_μm_eV": 3.52, "onset_above_band_gap_eV": 0.01, "onset_of_direct_absorption_at_10_per_μm_eV": 3.52, "direct_absorption_at_589_nm_per_μm": 0, "efficiency_of_an_ideal_solar_cell_0.5_μm_thick_by_direct_absorption_percent": 1.2}, "structure": {"cell": {"a": 7.256, "b": 10.214, "c": 10.844, "alpha": 75.82, "beta": 87.45, "gamma": 74.1}, "sites": [["C", "2i", 0.0134, 0.2166, 0.3177], ["C", "2i", 0.0105, 0.768, 0.1767], ["C", "2i", 0.0201, 0.6975, 0.5984], ["C", "2i", 0.0416, 0.0876, 0.7966], ["C", "2i", 0.0567, 0.7258, 0.8063], ["C", "2i", 0.127, 0.5587, 0.6319], ["C", "2i", 0.1637, 0.5853, 0.8446], ["C", "2i", 0.2009, 0.5034, 0.7548], ["C", "2i", 0.2357, 0.5215, 0.9739], ["C", "2i", 0.2588, 0.5702, 0.0786], ["C", "2i", 0.3381, 0.4491, 0.1804], ["C", "2i", 0.3595, 0.3344, 0.1273], ["C", "2i", 0.393, 0.425, 0.3077], ["C", "2i", 0.435, 0.1951, 0.1902], ["C", "2i", 0.445, 0.0799, 0.1258], ["C", "2i", 0.4681, 0.2862, 0.3729], ["C", "2i", 0.4911, 0.1733, 0.3166], ["H", "2i", 0.0252, 0.7906, 0.8741], ["H", "2i", 0.0425, 0.6839, 0.2636], ["H", "2i", 0.0827, 0.005, 0.884], ["H", "2i", 0.0788, 0.9275, 0.2498], ["H", "2i", 0.1002, 0.2478, 0.8789], ["H", "2i", 0.0977, 0.1085, 0.3487], ["H", "2i", 0.162, 0.0767, 0.7326], ["H", "2i", 0.1551, 0.4961, 0.5621], ["H", "2i", 0.2925, 0.3971, 0.7813], ["H", "2i", 0.3015, 0.0683, 0.1136], ["H", "2i", 0.381, 0.5106, 0.3525], ["H", "2i", 0.4499, 0.9332, 0.628], ["H", "2i", 0.4692, 0.021, 0.8193], ["H", "2i", 0.4972, 0.8965, 0.9693], ["O", "2i", 0.2938, 0.3779, 0.004], ["O", "2i", 0.382, 0.7536, 0.1633], ["S", "2i", 0.2249, 0.7468, 0.0818], ["I", "2i", 0.4529, 0.7547, 0.4338], ["F", "2i", 0.0539, 0.2487, 0.5208]], "relaxed_in": "r²SCAN+rVV10", "starting_structure": "a measured one from the Crystallography Open Database"}, "ground_state": {"method": "r²SCAN+rVV10", "program": "dft", "energy_above_hull_meV_per_atom": 224, "magnetic_order": "none"}, "notes_on_the_results": {"notes": ["Every transition is moved up by 0.65 eV, which makes the least direct gap 3.52 eV, as in HSE06. That is also its band gap, to within 0.02 eV.", "The transition across r²SCAN+rVV10's least direct gap, at the zone-boundary point k = (0.5, 0, −0.5), is allowed: its Kane energy 2|p|²/m is 1.62 eV, as a mean over polarisations.", "Some polarisation reaches 1 per μm at 3.52 eV, and at 3.78 eV all of them do, a spread of 0.27 eV. The first polarisation lies at 32° from c and the last at 42° from b, 80° apart.", "Up to 11 eV, the mean ε₂, smoothed by 0.1 eV, has peaks of 5.2 at 3.8 eV, 3.1 at 5.5 eV, 3.0 at 6.1 eV and 2.5 at 7.9 eV.", "Local fields, which are strong in a molecule or a molecular ion, would lower the index most along its bonds, and can halve the birefringence, though they hardly changed a carbonate's. If p, d or f levels of I form a band edge, spin–orbit coupling mixes them, which can shrink the spread between polarisations.", "The remaining notes are on the crystal's structure and ground state.", "Its volume ends 5% smaller than in the measured structure from which it began. The calculation leaves out thermal and zero-point expansion."]}, "run_times": {"this_property": ["HSE06 single point with band energies (72 atoms, 12 k-points, bands at 6 k-points): 43 s on 32 vCPUs (Intel Xeon).", "r²SCAN+rVV10 single point with independent-particle optics (72 atoms, 24 k-points, 12-point k-mesh for the optics, 302 bands, k·p interpolation between the k-points): 1.9 min on 16 vCPUs (Intel Xeon).", "r²SCAN+rVV10 single point with independent-particle optics (72 atoms, 24 k-points, 1 k-point for the optics, 102 empty bands): 25 s on 16 vCPUs (AMD EPYC).", "Together these used 61 vCPU-minutes."]}}